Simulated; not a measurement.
{"formula": "Mg2CrIr5B2", "space_group": "P4/mbm", "property": "surface energy and work function", "of": {"face": "(1 1 0)", "termination": "half a plane of Cr, with MgIr2 at 0.97 Å beneath it as cut"}, "method": {"name": "r²SCAN on a slab", "program": "dft", "known_error": "In our r²SCAN tests on four faces of Fe and Ni, work functions were 0.25 to 1.0 eV too low, and Fe's mean surface energy matched measurement; other magnets' are untested."}, "notes": ["The slab was started in the crystal's magnetic order, and no other was tried at the face.", "The surface stress is rough: in our test on one face of a metal, it went from 0.8 to 1.9 N/m with the mesh and the thickness.", "The moments are sizes, for each element's outermost atoms, however deep those lie. Each is within a sphere whose radius is about 0.4 of its atom's shortest bond, so a change in that bond at the face changes the value by that alone.", "The cut leaves half of one plane on each side, and a face that ends in a whole plane can have very different values.", "The cut breaks 20.6 Cr–Ir (2.59 Å), 20.6 Mg–Ir (2.81 Å), 10.3 Ir–Ir (3.03 Å) and 5.2 Mg–B (2.65 Å) bonds per nm², for the two new faces together.", "The slab is bare and stoichiometric. A learned potential (PET-OMat) chose its cut and starting positions, from which r²SCAN relaxed it. A reconstruction may have been missed, and no other thickness was tried.", "The values leave out spin–orbit coupling.", "The remaining notes are on the crystal's structure and ground state.", "r²SCAN can give a metal moments that are too large, or that the real one lacks, and can choose the wrong order."], "caution": "Some of these results are doubtful; see the notes after them.", "structure": {"cell": {"a": 9.431, "c": 2.91}, "sites": [["Mg", "4g", 0.1771, 0.6771, 0], ["Cr", "2a", 0, 0, 0], ["Ir", "2c", 0, 0.5, 0.5], ["Ir", "8j", 0.0711, 0.2155, 0.5], ["B", "4g", 0.3755, 0.8755, 0]], "relaxed_in": "r²SCAN", "starting_structure": "a calculated one from the Materials Project", "slab": {"atoms": 80, "thickness_A": 13.3, "surface_cell": {"a": 5.82, "b": 13.34, "gamma": 90.0}}}, "values": {"surface_energy_J_per_m2": 2.21, "work_function_eV": 4.31, "tensile_surface_stress_averaged_over_directions_N_per_m": 2.7, "outer_atoms_move_out_from_slab_middle_A": {"Cr": 0.07}, "moment_within_spheres_of_topmost_atoms_μB": {"Cr": 3.5}, "their_moment_within_spheres_in_the_crystal_μB": {"Cr": 2.47}}, "ground_state": {"method": "r²SCAN", "program": "dft", "energy_above_hull_meV_per_atom": 0, "magnetic_order": "antiferromagnetic"}, "notes_on_the_results": {"notes": ["The final run, on a finer mesh than the relaxation's, leaves forces of up to 0.14 eV/Å, so the moves are rough.", "Another cut of this face gives 2.27 J/m², as the mean of its two sides."]}, "run_times": {"this_property": ["The learned potential PET-OMat, first guess at the structure, which DFT may not use (40 atoms): 8 s on 4 vCPUs (Intel Xeon).", "The learned potential PET-OMat, screening and relaxations of candidate slabs, 3 runs (at most 96 atoms): from 39 s to 76 s (both of those: 1 face) on 16 vCPUs, summing to 3.0 min.", "r²SCAN relaxation in a fixed cell, 5 runs (80 atoms, spin-polarised, cell with vacuum): from 3.6 min (21 k-points, 6 steps) to 7.9 min (28 k-points, 6 steps) on 16 vCPUs (AMD EPYC), summing to 29 min.", "r²SCAN single point, 8 runs (spin-polarised): from 94 s (40 atoms, 500 k-points) to 7.3 min (80 atoms, 60 k-points, cell with vacuum) on 16 vCPUs (AMD EPYC), summing to 34 min.", "Together these used 18 vCPU-hours.", "These runs were for 5 cuts of its faces together."]}}